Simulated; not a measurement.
{"formula": "AgCd2GaO4", "space_group": "I-42m", "property": "plasma frequency and Fermi velocity", "method": {"name": "r²SCAN", "program": "The DFT code and BoltzTraP2 26.3.1", "known_error": "In our tests on 28 metals, its plasma frequencies missed the measured ones by 13% in the median and were mostly too high, most of all in the magnets Fe and FeSn, at 1.7 and 2.6 times the measured."}, "notes": ["The remaining notes are on the crystal's structure and ground state.", "r²SCAN puts Cu's and Ag's filled d levels too high, so such a compound's gap is typically 0.8 to 1.5 eV too narrow, and can close."], "caution": "Some of these results are doubtful; see the notes after them.", "values": {"plasma_frequency_eV": null, "rms_fermi_velocity_1e5_m_per_s": null, "resistivity_times_mean_free_path_1e-16_ohm_m2": null}, "structure": {"cell": {"a": 5.182, "c": 8.828}, "sites": [["Ag", "2a", 0, 0, 0], ["Cd", "4d", 0, 0.5, 0.25], ["Ga", "2b", 0, 0, 0.5], ["O", "8i", 0.2083, 0.2083, 0.382]], "relaxed_in": "r²SCAN", "starting_structure": "a calculated one, made by putting other elements into a structure from the Materials Project or the Crystallography Open Database and relaxing it with the learned potential PET-OMat"}, "ground_state": {"method": "r²SCAN", "program": "dft", "energy_above_hull_meV_per_atom": 80, "magnetic_order": "none"}, "notes_on_the_results": {"notes": ["BoltzTraP2 interpolated the bands from 399 irreducible k-points. The sums over the Fermi surface are at 300 K, without spin–orbit coupling. The plasma frequency is Drude's, unscreened. All electrons are taken to have one mean free path λ, which isn't calculated. Correlations that make electrons heavier are left out. The figures below failed a check, so they are only a guide, and aren't given as values.", "The plasma frequency is 0.26 eV in the ab plane and 0.29 along c, with a root mean square of 0.27. The root-mean-square velocity is 2.51 × 10⁵ m/s.", "The resistivity times λ is 2300 × 10⁻¹⁶ Ω m² in the ab plane and 2600 along c, with a harmonic mean of 2400. A product of over 999 isn't given as a value, since it is only rough, and the k-mesh's noise can make it far too low.", "With under 0.02 states per eV and atom at the Fermi level the sums are unsure, since the k-meshes may miss or misjudge such small pockets of carriers. The valence and conduction bands overlap by next to nothing, if at all, so the number of carriers depends strongly on the temperature."]}, "run_times": {"this_property": ["r²SCAN single point with band energies, 2 runs (8 atoms, 432 k-points): 16 s (bands at 66 k-points) and 26 s (bands at 180 k-points) on 4 vCPUs (AMD EPYC).", "r²SCAN single point with band energies, 3 runs (8 atoms, 432 k-points): from 13 s (bands at 399 k-points) to 14 s (bands at 320 k-points) on 16 vCPUs (AMD EPYC), summing to 41 s.", "BoltzTraP2, band interpolation and Boltzmann transport, 3 runs (8 atoms, 2 bands): from 3 s (66 irreducible k-points) to 3 s (399 irreducible k-points) on 4 vCPUs (AMD EPYC), summing to 9 s.", "Together these used 14 vCPU-minutes."]}}